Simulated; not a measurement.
{"formula": "Ni9Ga2Al", "space_group": "P4/mmm", "property": "relaxed structure and formation energy", "method": {"name": "r²SCAN", "program": "dft", "known_error": "On magnetic metals in our tests, it missed measured formation enthalpies by 0.08 eV per atom and volumes by 2% on average. Its competing phases and elements may have used any of our builds. Put on one zero, their energies agreed within 0.13 meV per atom in nine of ten, but about one magnetic run in fifty ended in another state."}, "notes": ["A learned potential took the relaxation's first steps, and DFT finished it. No distortion of lower symmetry was looked for, except any that an order of spins or orbitals brings, so the crystal may be unstable against one.", "The hull is built from a list of measured and predicted phases of these elements, in the same method. Most of those were relaxed by a learned potential and then loosely by DFT, which in a few left the potential's cell as it was.", "In our tests the cohesive energies of 22 transition metals missed by 0.4 eV per atom on average, and a compound carries its elements' errors in proportion.", "The states at the Fermi level are averaged over about 0.1 eV.", "A label such as Ni1 counts that element's sites, in the structure's order.", "The formation energy is relative to ferromagnetic fcc Ni, α-Ga and fcc Al.", "Our list of phases has no other structure of this formula, so none was compared.", "r²SCAN can give a metal moments that are too large, or that the real one lacks, and can choose the wrong order."], "structure": {"cell": {"a": 3.534, "c": 10.611}, "sites": [["Ni", "1a", 0, 0, 0], ["Ni", "2e", 0, 0.5, 0.5], ["Ni", "2g", 0, 0, 0.3332], ["Ni", "4i", 0, 0.5, 0.166], ["Ga", "2h", 0.5, 0.5, 0.3332], ["Al", "1c", 0.5, 0.5, 0]], "relaxed_in": "r²SCAN", "before_relaxation": {"source": "a calculated one from the Alexandria database", "space_group": "P4/mmm", "cell": {"a": 3.576, "c": 10.733}, "sites": [["Ni", "1a", 0, 0, 0], ["Ni", "2e", 0, 0.5, 0.5], ["Ni", "2g", 0, 0, 0.3327], ["Ni", "4i", 0, 0.5, 0.1656], ["Ga", "2h", 0.5, 0.5, 0.3331], ["Al", "1c", 0.5, 0.5, 0]]}}, "values": {"formation_energy_eV_per_atom": -0.327, "energy_above_hull_meV_per_atom": 0, "cohesive_energy_eV_per_atom": 4.59, "band_gap_eV": 0.0, "states_at_fermi_level_per_eV_per_atom": 0.51, "unenhanced_sommerfeld_coefficient_mJ_per_K2_per_mol_of_atoms": 1.21, "density_g_per_cm3": 8.71, "volume_Å3_per_atom": 11.04, "magnetic_order": "ferromagnetic", "kind_of_order_is_decided_in_this_method": true, "net_moment_μB_per_formula_unit": 2.81, "dimensions_of_bonding": 3, "is_polar": false, "nearest_neighbours_Å": {"Ni–Al": 2.49, "Ni–Ni": 2.49, "Ni–Ga": 2.5}, "neighbours": {"Ni1": "8 Ni at 2.49 Å and 4 Al at 2.50 Å [cuboctahedron]", "Ni2": "8 Ni at 2.50 Å and 4 Ga at 2.50 Å [cuboctahedron]", "Ni3": "4 Ga at 2.50 Å and 8 Ni at 2.50 Å [cuboctahedron]", "Ni4": "8 Ni (2 at 2.49 and 6 at 2.50 Å), 2 Al at 2.49 Å and 2 Ga at 2.50 Å [cuboctahedron]", "Ga": "12 Ni at 2.50 Å [cuboctahedron]", "Al": "12 Ni (8 at 2.49 and 4 at 2.50 Å) [cuboctahedron]"}, "shortest_distances_of_other_pairs_Å": {"Ga–Ga": 3.53, "Al–Al": 3.53, "Ga–Al": 3.54}, "lowest_mixture_of_other_formulas": [{"formula": "Ni6GaAl", "space_group": "P4/mmm", "share_of_atoms": 0.667, "formation_energy_eV_per_atom": -0.352, "structure_is_from": "the Materials Project"}, {"formula": "Ni3Ga", "space_group": "Pm-3m", "share_of_atoms": 0.333, "formation_energy_eV_per_atom": -0.278, "structure_is_from": "the Materials Project"}], "energy_above_that_mixture_meV_per_atom": 0}, "notes_on_the_results": {"notes": ["The relaxed crystal is itself among the listed phases, one from Alexandria."]}, "run_times": {"relaxation_and_ground_state": ["The learned potential PET-OMat, first guess at the structure, which DFT may not use (12 atoms): 10 s on 4 vCPUs (AMD EPYC).", "r²SCAN single point, 10 runs (12 atoms): from 8 s (324 k-points, light settings) to 54 s (324 k-points, spin-polarised, light settings) on 4 vCPUs (AMD EPYC), summing to 3.6 min.", "r²SCAN single point (12 atoms, 726 k-points, spin-polarised): 14 s on 16 vCPUs (AMD EPYC).", "r²SCAN relaxation (12 atoms, 288 k-points, spin-polarised, 6 steps): 30 s on 16 vCPUs (AMD EPYC).", "r²SCAN single point with band energies (12 atoms, 726 k-points, bands at 164 k-points, spin-polarised): 20 s on 16 vCPUs (AMD EPYC).", "Together these used 32 vCPU-minutes."]}}